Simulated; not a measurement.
{"material": "Na(110) on MoB(110) (α-MoB structure)", "family": "metal films on borides", "design": {"metal": "Na(110)", "substrate": "MoB(110)"}, "interface": "Na(110) on MoB(110) (α-MoB structure)", "metal_structure": "bcc", "model": "A clean film on a clean face, at 0 K. It is strained to a common cell with at least six of its atoms to a layer, and never to a smaller one or a multiple of that, even where the two lattices match, so it usually meets the face at many different sites. The work of adhesion is the work to part them, or twice the metal's surface energy if that is less. The contact angle follows from it by the Young–Dupré equation.", "method": "r²SCAN+rVV10 with PAW at 450 eV, in the DFT code. The learned potential PET-MAD searched for the face's reconstruction and the film's placing, and DFT relaxed the lowest that it found, with the ceramic's lower half held and the film's outer layers rigid. There is no dipole correction. Each material's crystal and surface energy, and an insulator's band edges, were calculated once beforehand, and aren't among this design's timed runs.", "check_against_measurements": {"summary": "The work of adhesion was compared with published wetting, mostly read at second hand (Samsonov 1973, Passerone 2006 and 2007, and others). Nearly all is of liquid drops, whose works were divided by 0.78, the median ratio of the liquids' measured tensions to the calculated surface energies. On 18 pairs, changes were 1.21 J/m² off, against 1.36 for predicting none. All 18 were calculated to wet fully, though 13 were measured at over 90°, perhaps on oxidised faces. Each value is then twice the metal's surface energy, whatever the substrate. With one disputed pair, Cu on TiB₂, the method is no better than predicting no change. The height is unchecked. Those pairs are all on TiB₂, ZrB₂ and HfB₂, so the other borides are unchecked, as are films of Sb, Bi and compounds.", "properties": {"work of adhesion": {"bar": "missed, with an error in a change of 1.21 J/m² where at most 0.45 was allowed, and 55% of signs right where 80% were needed", "least_change_taken_as_resolved": "1.3 J/m²"}}}, "caution": "Some of these results are doubtful; see the notes after them.", "work_of_adhesion_J_per_m2": 0.53, "work_to_part_J_per_m2": 1.43, "work_to_part_before_sides_relax_J_per_m2": 1.5, "work_to_part_by_PET_MAD_J_per_m2": 1.24, "given_back_as_sides_relax_J_per_m2": {"film": 0.05, "ceramic": 0.03}, "contact_angle_degrees": 0, "metal_surface_energy_J_per_m2": 0.26, "ceramic_surface_energy_mean_of_both_faces_J_per_m2": 3.14, "first_layer_above_highest_ceramic_atom_angstrom": 2.19, "first_layer_to_nearest_ceramic_atom": {"Na–Mo": {"least_angstrom": 3.12, "mean_angstrom": 3.25, "film_atoms": 6, "film_atoms_near_the_least": 6, "near_means_within_angstrom": 0.35}, "Na–B": {"least_angstrom": 2.5, "mean_angstrom": 2.64, "film_atoms": 6, "film_atoms_near_the_least": 6, "near_means_within_angstrom": 0.35}}, "in_the_top_angstrom_of_a_cell_of_the_bare_face": "4 B and 2 Mo", "area_angstrom2": 74.5, "film_principal_strains": [0.039, -0.0461], "angle_as_laid_between_film_shortest_in_plane_bond_and_face_shortest_repeat_degrees": 23.1, "k_mesh": [3, 3, 1], "crystals": ["MoB is indexed in I41/amd, with a = 3.111 Å, c = 16.931 Å, as DFT relaxed it. It started from the Crystallography Open Database's entry 9008953, which PET-MAD relaxed first."], "structure_relaxed_by_PET_MAD": {"cell_angstrom": [[-7.64, -4.259, 0.0], [2.214, -8.517, 0.0], [0.0, 0.0, 29.956]], "elements": ["Mo", "Mo", "Mo", "Mo", "B", "B", "B", "B", "Mo", "Mo", "Mo", "Mo", "B", "B", "B", "B", "Mo", "Mo", "Mo", "Mo", "B", "B", "B", "B", "Mo", "Mo", "Mo", "Mo", "B", "B", "B", "B", "Mo", "Mo", "Mo", "Mo", "B", "B", "B", "B", "Mo", "Mo", "Mo", "Mo", "B", "B", "B", "B", "Mo", "Mo", "Mo", "Mo", "B", "B", "B", "B", "Mo", "Mo", "Mo", "Mo", "B", "B", "B", "B", "Na", "Na", "Na", "Na", "Na", "Na", "Na", "Na", "Na", "Na", "Na", "Na", "Na", "Na", "Na", "Na", "Na", "Na", "Na", "Na", "Na", "Na", "Na", "Na"], "positions_angstrom": [[-2.713, -9.8, 5.65], [-3.82, -5.542, 5.65], [-2.713, -2.976, 5.649], [-1.606, -7.235, 5.649], [-0.396, -9.177, 5.5], [-1.502, -4.918, 5.5], [-5.03, -3.6, 5.5], [-3.923, -7.859, 5.5], [-4.807, -11.476, 6.621], [-5.914, -7.217, 6.621], [-0.62, -1.301, 6.621], [0.487, -5.56, 6.621], [-0.584, -3.583, 6.202], [0.523, -7.842, 6.202], [-4.84, -9.194, 6.207], [-5.947, -4.935, 6.207], [-4.369, -3.427, 7.715], [-3.262, -7.685, 7.715], [-1.057, -9.35, 7.715], [-2.164, -5.091, 7.715], [-1.995, -2.796, 7.713], [-0.888, -7.054, 7.713], [-3.433, -9.981, 7.712], [-4.539, -5.722, 7.712], [-5.387, -9.356, 8.771], [-6.494, -5.098, 8.771], [-0.039, -3.42, 8.771], [1.068, -7.679, 8.771], [-1.274, -1.468, 8.771], [-0.167, -5.726, 8.771], [-4.153, -11.309, 8.771], [-5.26, -7.05, 8.771], [-2.736, -9.81, 9.92], [-3.845, -5.549, 9.921], [-2.685, -2.968, 9.923], [-1.578, -7.228, 9.922], [-0.342, -9.184, 9.935], [-1.446, -4.923, 9.931], [-5.08, -3.592, 9.934], [-3.973, -7.851, 9.933], [-4.871, -11.474, 10.93], [-5.979, -7.212, 10.934], [-0.559, -1.299, 10.948], [0.549, -5.558, 10.948], [-0.719, -3.6, 10.959], [0.381, -7.857, 10.965], [-4.713, -9.174, 10.936], [-5.821, -4.913, 10.936], [-4.419, -3.451, 12.089], [-3.314, -7.707, 12.081], [-1.001, -9.357, 12.092], [-2.109, -5.094, 12.074], [-2.103, -2.803, 12.434], [-0.977, -7.052, 12.379], [-3.265, -9.987, 12.505], [-4.366, -5.724, 12.518], [-5.4, -9.354, 12.993], [-6.518, -5.1, 12.995], [0.037, -3.416, 13.019], [1.128, -7.677, 13.023], [-1.19, -1.473, 13.186], [-0.084, -5.725, 13.195], [-4.244, -11.322, 13.139], [-5.328, -7.064, 13.142], [-8.34, -5.088, 15.73], [-10.015, -8.014, 14.94], [-9.29, -11.799, 14.869], [-13.02, -6.433, 15.269], [-12.508, -10.639, 15.497], [-6.746, -9.623, 15.745], [-6.446, -3.873, 18.542], [-7.326, -7.403, 18.57], [-7.634, -11.205, 18.679], [-10.668, -6.056, 18.428], [-10.752, -9.556, 18.468], [-11.63, -13.009, 18.465], [-8.53, -4.986, 21.479], [-9.065, -8.535, 21.479], [-9.601, -12.084, 21.479], [-12.35, -7.116, 21.479], [-12.885, -10.665, 21.479], [-5.781, -9.955, 21.479], [-6.62, -3.922, 24.456], [-7.155, -7.471, 24.456], [-7.691, -11.02, 24.456], [-10.44, -6.051, 24.456], [-10.975, -9.6, 24.456], [-11.511, -13.149, 24.456]]}, "structure_relaxed_by_DFT": {"cell_angstrom": [[-7.64, -4.259, 0.0], [2.214, -8.517, 0.0], [0.0, 0.0, 29.956]], "elements": ["Mo", "Mo", "Mo", "Mo", "B", "B", "B", "B", "Mo", "Mo", "Mo", "Mo", "B", "B", "B", "B", "Mo", "Mo", "Mo", "Mo", "B", "B", "B", "B", "Mo", "Mo", "Mo", "Mo", "B", "B", "B", "B", "Mo", "Mo", "Mo", "Mo", "B", "B", "B", "B", "Mo", "Mo", "Mo", "Mo", "B", "B", "B", "B", "Mo", "Mo", "Mo", "Mo", "B", "B", "B", "B", "Mo", "Mo", "Mo", "Mo", "B", "B", "B", "B", "Na", "Na", "Na", "Na", "Na", "Na", "Na", "Na", "Na", "Na", "Na", "Na", "Na", "Na", "Na", "Na", "Na", "Na", "Na", "Na", "Na", "Na", "Na", "Na"], "positions_angstrom": [[-2.713, -9.8, 5.65], [-3.82, -5.542, 5.65], [-2.713, -2.976, 5.649], [-1.606, -7.235, 5.649], [-0.396, -9.177, 5.5], [-1.502, -4.918, 5.5], [-5.03, -3.6, 5.5], [-3.923, -7.859, 5.5], [-4.807, -11.476, 6.621], [-5.914, -7.217, 6.621], [-0.62, -1.301, 6.621], [0.487, -5.56, 6.621], [-0.584, -3.583, 6.202], [0.523, -7.842, 6.202], [-4.84, -9.194, 6.207], [-5.947, -4.935, 6.207], [-4.369, -3.427, 7.715], [-3.262, -7.685, 7.715], [-1.057, -9.35, 7.715], [-2.164, -5.091, 7.715], [-1.995, -2.796, 7.713], [-0.888, -7.054, 7.713], [-3.433, -9.981, 7.712], [-4.539, -5.722, 7.712], [-5.387, -9.356, 8.771], [-6.494, -5.098, 8.771], [-0.039, -3.42, 8.771], [1.068, -7.679, 8.771], [-1.274, -1.468, 8.771], [-0.167, -5.726, 8.771], [-4.153, -11.309, 8.771], [-5.26, -7.05, 8.771], [-2.731, -9.814, 9.908], [-3.839, -5.555, 9.907], [-2.686, -2.962, 9.913], [-1.58, -7.222, 9.911], [-0.342, -9.177, 9.925], [-1.447, -4.917, 9.922], [-5.072, -3.596, 9.933], [-3.968, -7.854, 9.93], [-4.873, -11.475, 10.925], [-5.982, -7.215, 10.93], [-0.553, -1.294, 10.942], [0.554, -5.554, 10.943], [-0.72, -3.583, 10.969], [0.385, -7.843, 10.968], [-4.719, -9.181, 10.936], [-5.828, -4.922, 10.936], [-4.437, -3.443, 12.071], [-3.33, -7.697, 12.062], [-0.977, -9.362, 12.063], [-2.083, -5.105, 12.05], [-2.051, -2.806, 12.354], [-0.941, -7.061, 12.338], [-3.252, -9.972, 12.501], [-4.34, -5.705, 12.544], [-5.392, -9.354, 13.017], [-6.503, -5.1, 13.022], [0.054, -3.406, 13.047], [1.147, -7.667, 13.045], [-1.188, -1.474, 13.172], [-0.085, -5.732, 13.179], [-4.226, -11.309, 13.114], [-5.309, -7.046, 13.13], [-8.333, -5.155, 15.741], [-10.2, -7.975, 14.869], [-9.322, -11.911, 14.838], [-13.268, -6.518, 15.414], [-12.659, -10.799, 15.608], [-6.897, -9.632, 15.74], [-6.405, -3.94, 18.526], [-7.373, -7.426, 18.532], [-7.587, -11.236, 18.636], [-10.704, -6.056, 18.4], [-10.696, -9.573, 18.396], [-11.676, -13.027, 18.459], [-8.528, -4.984, 21.485], [-9.064, -8.533, 21.485], [-9.599, -12.082, 21.485], [-12.348, -7.113, 21.485], [-12.884, -10.662, 21.485], [-5.779, -9.952, 21.485], [-6.618, -3.919, 24.462], [-7.154, -7.468, 24.462], [-7.689, -11.017, 24.462], [-10.438, -6.048, 24.462], [-10.974, -9.597, 24.462], [-11.509, -13.146, 24.462]]}, "work_of_adhesion_is_capped": "The calculated work to part is larger than the metal's own work of cohesion, so the work of adhesion is the latter. The work to part is the interface's, and a margin of under about 0.1 J/m² doesn't settle which would break first.", "notes_on_the_results": {"warnings": ["The first layer's atoms have moved sideways against one another by 0.7 Å in rms, so that layer has turned or rearranged under the rest of the film, and the results are for that structure. In PET-MAD this placing takes 1.24 J/m² to part, against a median of 1.24 for all 16."]}, "run_times": ["search of a film's placings with PET-MAD (88 atoms): 51 s on 16 vCPUs (AMD EPYC).", "r²SCAN+rVV10 relaxation of a slab, 5 runs (24 to 88 atoms): 16 to 311 s each on 16 vCPUs (AMD EPYC, Intel Xeon)."]}